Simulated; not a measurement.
{"formula": "MoMnAl", "space_group": "I4mm", "property": "relaxed structure and formation energy", "method": {"name": "r²SCAN", "program": "dft", "known_error": "On magnetic metals in our tests, it missed measured formation enthalpies by 0.08 eV per atom and volumes by 2% on average. Its competing phases and elements may have used any of our builds. Put on one zero, their energies agreed within 0.13 meV per atom in nine of ten, but about one magnetic run in fifty ended in another state."}, "notes": ["A learned potential took the relaxation's first steps, and DFT finished it. No distortion of lower symmetry was looked for, except any that an order of spins or orbitals brings, so the crystal may be unstable against one.", "The hull is built from a list of measured and predicted phases of these elements, in the same method. Most of those were relaxed by a learned potential and then loosely by DFT, which in a few left the potential's cell as it was.", "In our tests the cohesive energies of 22 transition metals missed by 0.4 eV per atom on average, and a compound carries its elements' errors in proportion.", "The states at the Fermi level are averaged over about 0.1 eV.", "The formation energy is relative to bcc Mo, antiferromagnetic δ-Mn (lower in r²SCAN than its usual form) and fcc Al.", "Our list of phases has no other structure of this formula, so none was compared.", "r²SCAN can give a metal moments that are too large, or that the real one lacks, and can choose the wrong order.", "r²SCAN's large moments on Mn made several metals' volumes over 5% too large in our tests."], "values": {"formation_energy_eV_per_atom": -0.129, "energy_above_hull_meV_per_atom": 134, "cohesive_energy_eV_per_atom": 4.28, "band_gap_eV": 0.0, "states_at_fermi_level_per_eV_per_atom": 0.71, "unenhanced_sommerfeld_coefficient_mJ_per_K2_per_mol_of_atoms": 1.68, "density_g_per_cm3": 6.81, "volume_Å3_per_atom": 14.45, "magnetic_order": "antiferromagnetic", "kind_of_order_is_decided_in_this_method": true, "net_moment_μB_per_formula_unit": 0.0, "dimensions_of_bonding": 3, "is_polar": true, "nearest_neighbours_Å": {"Mo–Mn": 2.61, "Mn–Al": 2.67}, "neighbours": {"Mo": "5 Mn (4 at 2.61 and 1 at 2.98 Å), 5 Al (4 at 2.70 and 1 at 2.82 Å) and 4 Mo at 3.16 Å", "Mn": "5 Mo (4 at 2.61 and 1 at 2.98 Å) and 5 Al (4 at 2.67 and 1 at 2.87 Å)", "Al": "5 Mn (4 at 2.67 and 1 at 2.87 Å), 5 Mo (4 at 2.70 and 1 at 2.82 Å) and 4 Al at 3.16 Å"}, "shortest_distances_of_other_pairs_Å": {"Mn–Mn": 3.16}, "lowest_mixture_of_other_formulas": [{"formula": "Mo3Al", "space_group": "Pm-3n", "share_of_atoms": 0.444, "formation_energy_eV_per_atom": -0.257, "structure_is_from": "the Materials Project"}, {"formula": "MnAl", "space_group": "P4/mmm", "share_of_atoms": 0.333, "formation_energy_eV_per_atom": -0.324, "structure_is_from": "the Materials Project"}, {"formula": "Mn3Al", "space_group": "I4/mmm", "share_of_atoms": 0.222, "formation_energy_eV_per_atom": -0.186, "structure_is_from": "our own calculations"}], "energy_above_that_mixture_meV_per_atom": 134}, "structure": {"cell": {"a": 3.162, "c": 8.673}, "sites": [["Mo", "2a", 0, 0, 0], ["Mn", "2a", 0, 0, 0.3437], ["Al", "2a", 0, 0, 0.6747]], "relaxed_in": "r²SCAN", "before_relaxation": {"source": "a calculated one from the Alexandria database", "space_group": "I4mm", "cell": {"a": 2.982, "c": 9.189}, "sites": [["Mo", "2a", 0, 0, 0], ["Mn", "2a", 0, 0, 0.3536], ["Al", "2a", 0, 0, 0.6899]]}}, "run_times": {"relaxation_and_ground_state": ["The learned potential PET-OMat, first guess at the structure, which DFT may not use (3 atoms): 11 s on 4 vCPUs (AMD EPYC).", "r²SCAN single point, 15 runs: from 5 s (3 atoms, 800 k-points, light settings) to 29 s (6 atoms, 400 k-points, spin-polarised, light settings) on 4 vCPUs (Intel Xeon), summing to 4.5 min.", "r²SCAN single point, 3 runs (12 atoms, 288 k-points, spin-polarised, light settings): 21 to 47 s each on 16 vCPUs (Intel Xeon), summing to 97 s.", "r²SCAN relaxation, 3 runs (3 atoms): from 11 s (972 k-points, 6 steps) to 24 s (800 k-points, spin-polarised, 6 steps) on 4 vCPUs (Intel Xeon), summing to 52 s.", "r²SCAN relaxation, 6 runs: from 7 s (6 atoms, 432 k-points, spin-polarised, 4 steps) to 48 s (12 atoms, 288 k-points, spin-polarised, 10 steps) on 16 vCPUs (Intel Xeon), summing to 2.5 min.", "r²SCAN single point, 4 runs (3 atoms, spin-polarised, light settings): from 15 s (800 k-points) to 22 s (784 k-points) on 4 vCPUs (Intel Xeon), summing to 74 s.", "r²SCAN single point with band energies (6 atoms, 968 k-points, bands at 234 k-points, spin-polarised): 14 s on 16 vCPUs (Intel Xeon).", "Together these used 97 vCPU-minutes."]}}